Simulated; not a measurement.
{"material": "amorphous SiO₂/largely crystalline HfO₂ with an oxide layer of 75% La and 25% Rb", "family": "dipole layers between amorphous silica and largely crystalline hafnia", "design": {"dopant": "Rb", "codopant": "La", "share": 75}, "added_cations_1e14_per_cm2": {"La": 5.44, "Rb": 1.81}, "method": "Learned potentials made this structure. NEP89 quenched the two films, and PET-MAD relaxed them, and then, with every mass set to 25 u, melted the middle of the stack at 5000 K, held it at 3200 K for 4.5 ps, cooled it to 1400 K in 9 ps and then to 100 K, and relaxed it. r²SCAN at 500 eV (PAW, Γ point, dipole correction) then relaxed it for up to 12 steps, towards 0.12 eV/Å. Atoms tagged 0 stayed where the potentials put them, and those tagged 2 moved as one body. The undoped stacks' and crystalline oxides' values were calculated beforehand in the DFT code, with the same PAW files. A threshold shift is the vacuum step of a blank, which is the same stack with a layer of HfO₂, less this stack's.", "check_against_measurements": "This method missed its check: for six elements, differences between mean shifts were 0.32 V off, where 0.25 was allowed and predicting no change gives 0.44. That supports a large change's direction, and not its size. The other quantities are unchecked. No measured shift was compared for Rb.", "limits": "There is no silicon channel, gate metal or fixed charge, and the layer was put at the interface by hand. The potentials have no explicit long-range electrostatics. PET-MAD's energies favour large dipoles more than r²SCAN's do, so it probably exaggerates differences between layers. The slab's free faces can set its gap. The melt's height is fixed by an assumed volume for each oxide, which the added thickness mostly repeats.", "note": "This is one small glass. Its step scatters from glass to glass by 0.6 to 1.2 V, depending on the layer, so only the mean of many is a prediction. A state's shares are as the DFT code divides it among the atoms, and another division would give other shares.", "zero_of_the_shifts": "The blank only adds HfO₂ to HfO₂, which should shift nothing, yet its vacuum step lies 0.26 ± 0.05 V from that of the stack with no layer, for an unknown cause. So the zero of these shifts is unsure by about that much, and those from the blank were mostly more negative than the measured ones.", "threshold_shift_of_all_cells_V": {"mean": -1.153, "standard_error": 0.085, "cells": 126, "mean_from_the_stack_with_no_layer": -0.885}, "r2SCAN": {"vacuum_step_hafnia_less_silica_eV": -0.1, "slab_gap_eV": 4.12, "highest_filled_state_shares": {"O": 0.93, "Si": 0.0, "Hf": 0.04, "Rb": 0.0, "La": 0.03}, "lowest_empty_state_shares": {"O": 0.69, "Si": 0.18, "Hf": 0.02, "Rb": 0.04, "La": 0.07}, "threshold_shift_V": -1.296, "largest_force_left_eV_per_angstrom": 0.091, "dopants": {"La": {"effective_coordination_number": 5.24, "oxygen_bond_angstrom": 2.41, "share_of_its_oxygens_on_Si": 0.38, "share_of_its_oxygens_on_Hf": 0.65}, "Rb": {"effective_coordination_number": 6.42, "oxygen_bond_angstrom": 3.048, "share_of_its_oxygens_on_Si": 0.71, "share_of_its_oxygens_on_Hf": 0.43}}, "Si_O_Si_bridges": 43, "oxygens_on_one_Si": 10, "O_O_bonds": 0}, "structure_from_the_learned_potentials": {"cell_angstrom": [10.5, 10.5, 30.0], "elements": "O O Si O Si O O O O O Si Si O O O O O O O Si O O Si O O O O O Si O O O O Si O Si O Si O O Si O O O Si O O O Si O Si Si Si Si Si O O O O O O O O O Si Si Si Si O Si O Si O O O Hf O O O O O O O Hf Hf O O O O O Hf Hf O O O O O O Hf Hf O O Hf O Hf O O Hf Hf O Hf Hf O O Hf O Hf O O Hf O O O O O O Hf O Hf O O Hf O O O Hf O Hf Hf O O Hf Hf O Rb O O O La O La La O O La O La O O La Rb O", "tags": "111011001000011111000100110010101011101010011011010000000011000001111111212212121112222111212211112111111221122112221222212122221122111211222112111111111111111111", "positions_angstrom": [[2.47, 3.59, 12.179], [10.205, 4.645, 9.726], [1.329, 0.699, 9.564], [2.556, 7.418, 8.936], [1.805, 2.086, 12.312], [9.586, 10.224, 12.553], [2.048, 0.667, 8.109], [3.734, 3.728, 6.176], [1.354, 9.623, 10.056], [0.396, 8.59, 7.892], [4.088, 7.032, 8.586], [5.14, 9.681, 7.057], [4.251, 5.845, 7.498], [5.591, 1.981, 14.787], [5.741, 0.117, 12.32], [7.72, 4.064, 12.73], [0.225, 7.29, 10.148], [8.591, 6.097, 11.221], [7.866, 5.01, 7.787], [4.957, 4.532, 6.86], [5.914, 10.472, 8.258], [8.289, 10.426, 9.43], [1.022, 4.642, 8.749], [4.654, 8.32, 7.796], [10.365, 1.406, 9.376], [6.283, 8.901, 10.329], [7.579, 8.41, 8.087], [7.849, 2.363, 8.526], [9.295, 1.349, 12.559], [9.134, 9.117, 6.015], [0.181, 2.176, 12.438], [1.551, 3.405, 7.837], [7.02, 4.234, 10.178], [1.189, 8.236, 9.24], [7.454, 8.544, 12.55], [10.115, 5.927, 10.777], [4.824, 8.116, 12.244], [7.139, 3.821, 8.606], [3.289, 6.061, 11.989], [9.204, 5.132, 5.644], [2.167, 5.004, 11.492], [6.347, 9.361, 5.981], [3.873, 10.435, 6.384], [2.207, 4.912, 9.853], [6.099, 9.139, 11.92], [7.524, 7.031, 5.9], [5.986, 5.778, 12.053], [2.382, 1.471, 13.656], [2.306, 0.413, 6.526], [4.123, 1.923, 16.918], [7.704, 5.474, 6.238], [7.001, 9.549, 9.082], [0.225, 5.644, 6.031], [2.143, 3.384, 6.296], [7.676, 8.526, 6.462], [5.615, 3.677, 8.077], [6.231, 4.824, 5.831], [2.024, 1.841, 5.792], [4.835, 6.641, 9.937], [2.096, 1.405, 10.82], [0.423, 7.21, 5.575], [0.58, 5.734, 7.625], [1.295, 9.807, 5.86], [1.266, 4.502, 5.467], [0.193, 8.676, 6.3], [4.74, 6.65, 11.546], [7.381, 5.052, 11.558], [8.748, 1.447, 9.592], [0.689, 5.532, 11.967], [8.813, 8.96, 13.342], [8.442, 1.767, 11.171], [5.114, 2.903, 16.022], [9.183, 6.85, 22.699], [0.417, 2.838, 20.45], [7.434, 9.603, 24.472], [5.686, 8.314, 24.093], [3.937, 0.314, 20.855], [2.188, 4.33, 22.509], [1.928, 7.864, 19.299], [3.937, 1.92, 24.531], [9.127, 2.76, 18.632], [5.728, 5.695, 18.884], [0.313, 4.563, 15.44], [9.19, 3.072, 24.097], [0.435, 0.486, 22.998], [5.691, 4.322, 22.512], [0.439, 1.92, 24.526], [5.627, 0.22, 18.81], [0.459, 10.335, 20.82], [7.46, 3.027, 20.587], [9.184, 8.315, 24.091], [9.079, 9.473, 20.438], [3.931, 9.604, 24.467], [7.435, 7.163, 24.519], [3.871, 3.001, 20.534], [2.23, 0.269, 18.826], [3.93, 5.51, 20.852], [4.208, 8.324, 20.213], [7.435, 5.731, 22.992], [7.389, 1.592, 18.988], [7.468, 0.326, 20.81], [2.416, 5.273, 18.701], [5.682, 9.609, 20.44], [4.12, 4.131, 15.568], [2.322, 9.488, 20.34], [3.932, 7.165, 24.518], [3.935, 4.36, 24.464], [2.13, 4.096, 20.338], [0.44, 1.566, 18.785], [0.431, 9.606, 24.463], [3.934, 5.733, 22.992], [7.574, 6.76, 19.186], [7.433, 5.526, 20.892], [7.439, 1.918, 24.534], [3.936, 0.486, 23.005], [0.437, 4.361, 24.46], [3.773, 6.725, 19.025], [5.689, 9.573, 22.514], [2.186, 6.853, 22.695], [5.69, 3.068, 24.099], [2.188, 1.6, 22.71], [2.145, 2.769, 18.582], [5.685, 6.847, 22.702], [7.242, 8.317, 20.439], [2.183, 9.576, 22.509], [9.188, 4.325, 22.509], [2.188, 3.072, 24.095], [5.688, 1.597, 22.717], [3.919, 1.657, 18.995], [8.924, 5.336, 18.738], [9.186, 1.601, 22.713], [7.437, 0.484, 23.006], [0.431, 5.396, 20.774], [7.135, 7.662, 17.443], [5.693, 2.763, 18.899], [2.184, 8.317, 24.088], [4.153, 7.191, 17.173], [5.687, 4.18, 20.378], [0.434, 5.735, 22.987], [7.44, 4.359, 24.467], [9.179, 9.576, 22.512], [9.195, 4.066, 20.339], [9.8, 6.205, 14.856], [0.436, 7.165, 24.514], [1.904, 9.087, 12.855], [7.632, 1.099, 17.037], [6.437, 3.68, 16.577], [10.256, 7.457, 16.269], [8.624, 2.919, 15.988], [9.388, 7.995, 19.136], [5.849, 5.943, 16.28], [6.208, 2.292, 12.743], [8.085, 5.578, 15.357], [9.817, 7.684, 13.389], [0.45, 6.421, 18.245], [9.243, 0.205, 18.902], [8.751, 9.344, 16.931], [8.382, 1.741, 13.802], [0.292, 1.697, 16.776], [2.018, 2.898, 15.78], [5.224, 9.92, 16.027], [8.345, 9.422, 14.789]]}, "structure_after_r2SCAN": {"cell_angstrom": [10.5, 10.5, 30.0], "elements": "O O Si O Si O O O O O Si Si O O O O O O O Si O O Si O O O O O Si O O O O Si O Si O Si O O Si O O O Si O O O Si O Si Si Si Si Si O O O O O O O O O Si Si Si Si O Si O Si O O O Hf O O O O O O O Hf Hf O O O O O Hf Hf O O O O O O Hf Hf O O Hf O Hf O O Hf Hf O Hf Hf O O Hf O Hf O O Hf O O O O O O Hf O Hf O O Hf O O O Hf O Hf Hf O O Hf Hf O Rb O O O La O La La O O La O La O O La Rb O", "tags": "111011001000011111000100110010101011101010011011010000000011000001111111212212121112222111212211112111111221122112221222212122221122111211222112111111111111111111", "positions_angstrom": [[2.533, 3.602, 12.13], [10.212, 4.63, 9.725], [1.34, 0.691, 9.565], [2.556, 7.418, 8.936], [1.881, 2.098, 12.268], [9.671, 10.245, 12.444], [2.048, 0.667, 8.109], [3.734, 3.728, 6.176], [1.363, 9.62, 10.057], [0.396, 8.59, 7.892], [4.088, 7.032, 8.586], [5.14, 9.681, 7.057], [4.251, 5.845, 7.498], [5.753, 2.083, 14.732], [5.815, 0.067, 12.393], [7.8, 4.085, 12.71], [0.234, 7.271, 10.123], [8.594, 6.113, 11.17], [7.866, 5.01, 7.787], [4.957, 4.532, 6.86], [5.914, 10.472, 8.258], [8.282, 10.436, 9.422], [1.022, 4.642, 8.749], [4.654, 8.32, 7.796], [10.378, 1.391, 9.349], [6.272, 8.92, 10.327], [7.579, 8.41, 8.087], [7.849, 2.363, 8.526], [9.391, 1.363, 12.516], [9.134, 9.117, 6.015], [0.262, 2.203, 12.361], [1.551, 3.405, 7.837], [7.032, 4.222, 10.174], [1.189, 8.236, 9.24], [7.564, 8.504, 12.477], [10.127, 5.923, 10.771], [4.91, 8.078, 12.275], [7.139, 3.821, 8.606], [3.302, 6.084, 11.969], [9.204, 5.132, 5.644], [2.188, 5.016, 11.473], [6.347, 9.361, 5.981], [3.873, 10.435, 6.384], [2.217, 4.925, 9.834], [6.174, 9.109, 11.936], [7.524, 7.031, 5.9], [6.0, 5.734, 12.021], [2.479, 1.472, 13.589], [2.306, 0.413, 6.526], [4.384, 2.09, 16.872], [7.704, 5.474, 6.238], [7.001, 9.549, 9.082], [0.225, 5.644, 6.031], [2.143, 3.384, 6.296], [7.676, 8.526, 6.462], [5.615, 3.677, 8.077], [6.231, 4.824, 5.831], [2.024, 1.841, 5.792], [4.85, 6.652, 9.93], [2.149, 1.418, 10.771], [0.423, 7.21, 5.575], [0.58, 5.734, 7.625], [1.295, 9.807, 5.86], [1.266, 4.502, 5.467], [0.193, 8.676, 6.3], [4.77, 6.637, 11.542], [7.416, 5.053, 11.543], [8.766, 1.449, 9.579], [0.702, 5.512, 11.957], [8.936, 8.964, 13.234], [8.496, 1.789, 11.153], [5.349, 3.059, 15.949], [9.472, 7.016, 22.601], [0.688, 2.998, 20.381], [7.723, 9.768, 24.374], [5.975, 8.479, 23.994], [4.222, 0.48, 20.759], [2.477, 4.496, 22.411], [2.224, 8.014, 19.217], [4.226, 2.086, 24.433], [9.407, 2.913, 18.557], [6.023, 5.873, 18.778], [0.594, 4.675, 15.368], [9.479, 3.237, 23.999], [0.724, 0.652, 22.9], [5.98, 4.487, 22.414], [0.728, 2.086, 24.428], [5.912, 0.391, 18.727], [0.746, 10.533, 20.696], [7.741, 3.19, 20.5], [9.473, 8.48, 23.993], [9.361, 9.634, 20.345], [4.22, 9.77, 24.368], [7.724, 7.328, 24.421], [4.144, 3.172, 20.456], [2.522, 0.406, 18.725], [4.223, 5.684, 20.748], [4.504, 8.501, 20.075], [7.724, 5.896, 22.894], [7.662, 1.752, 18.916], [7.753, 0.493, 20.72], [2.7, 5.421, 18.6], [5.969, 9.771, 20.35], [4.362, 4.279, 15.486], [2.619, 9.644, 20.242], [4.222, 7.33, 24.42], [4.224, 4.525, 24.366], [2.403, 4.258, 20.246], [0.708, 1.697, 18.748], [0.72, 9.771, 24.365], [4.223, 5.899, 22.894], [7.873, 6.93, 19.086], [7.724, 5.694, 20.789], [7.728, 2.084, 24.435], [4.225, 0.652, 22.906], [0.726, 4.526, 24.362], [4.058, 6.882, 18.923], [5.978, 9.738, 22.416], [2.475, 7.018, 22.596], [5.979, 3.234, 24.001], [2.477, 1.766, 22.612], [2.402, 2.909, 18.515], [5.974, 7.012, 22.604], [7.528, 8.487, 20.33], [2.472, 9.742, 22.41], [9.477, 4.491, 22.411], [2.477, 3.238, 23.997], [5.978, 1.763, 22.619], [4.199, 1.818, 18.939], [9.219, 5.501, 18.637], [9.475, 1.766, 22.615], [7.726, 0.649, 22.907], [0.715, 5.567, 20.667], [7.451, 7.833, 17.338], [5.968, 2.935, 18.826], [2.473, 8.482, 23.99], [4.42, 7.333, 17.061], [5.97, 4.358, 20.283], [0.724, 5.901, 22.889], [7.729, 4.524, 24.369], [9.468, 9.741, 22.414], [9.472, 4.234, 20.244], [10.085, 6.306, 14.767], [0.725, 7.33, 24.416], [2.084, 9.164, 12.995], [7.903, 1.238, 16.952], [6.688, 3.809, 16.48], [10.566, 7.596, 16.134], [8.888, 3.054, 15.918], [9.681, 8.156, 19.048], [6.142, 6.099, 16.185], [6.331, 2.272, 12.691], [8.391, 5.671, 15.284], [9.985, 7.726, 13.241], [0.743, 6.59, 18.161], [9.502, 0.356, 18.809], [9.058, 9.503, 16.819], [8.53, 1.76, 13.783], [0.546, 1.793, 16.721], [2.264, 3.023, 15.768], [5.525, 10.073, 15.983], [8.489, 9.418, 14.688]]}, "run_times": ["melt and quench of 2 cells with the learned potential PET-MAD, 64 runs (162 atoms): 1,971 to 5,144 s each on 4 vCPUs (AMD EPYC, Intel Xeon).", "r²SCAN relaxation, 126 runs (162 atoms): 99 to 1,410 s each on 16 vCPUs (AMD EPYC, Intel Xeon).", "HSE06 single point, 4 runs (162 atoms): 381 to 1,614 s each on 16 vCPUs (AMD EPYC, Intel Xeon)."]}